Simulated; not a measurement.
{"material": "amorphous Si₁₅Ge₅Te₄₅Se₃₅", "nominal_atomic_percent": {"Ge": 5.0, "Se": 35.0, "Si": 15.0, "Te": 45.0}, "how_its_cells_were_made": "A learned potential (a NEP) cooled 6 melts of about 100 atoms (starting temperature 1200 K) at 0.7 K/ps, under 0.3 GPa, and another, PET-MAD, annealed them. VASP, in r²SCAN+rVV10 without spin, then relaxed each glass's atoms and volume at 0 K. The melts were cooled under a load, which was chosen to bring six trial glasses near their measured densities. So fast a quench leaves more disorder than a real glass has, and the composition may really crystallise or unmix.", "caution": "Some of these results are doubtful; see the notes after them.", "cells": 6, "density": {"method": "The volume that VASP's r²SCAN+rVV10 gave after the learned potential's quench.", "known_error": "It was about 4% under the measured density in 32 chalcogenide glasses and films.", "g_per_cm3": 4.55}, "thermal_conductivity": {"method": "Calculated by the harmonic theory of Allen and Feldman, in r²SCAN+rVV10 without spin, by our plane-wave PAW DFT code. That relaxed each cell's atoms again at its volume, to 0.003 eV/Å, and found its force constants by perturbation theory, at 300 eV and Γ. They were interpolated to 4×4×4 wavevectors, with the long-ranged forces of the Born charges. A mode's diffusivity sums its couplings to the others by the heat flux, and we gave that sum's delta function a Gaussian's standard deviation of 0.34 to 0.35 meV, which is four spacings of the lower half of the modes. The modes have Bose–Einstein statistics, and the structure is frozen at every temperature. Anharmonicity, the long free paths of sound waves, any electrons' heat and a film's interfaces are left out.", "known_error": "It usually reads low, and it failed its check on changes. For about 35 chalcogenide glasses and films at room temperature, it gave a median of about 0.75 of the measured value, and 0.6 to 1.15 for eight in ten. Most bulk selenides read about 0.7, as did Ge₂Sb₂Te₅, the best-measured film, while one laboratory's films and two Te-rich glasses mostly read high. It followed the changes among bulk Ge–Ga–Se glasses, but among like tellurides it did worse than assuming none. Other temperatures are unchecked, and many such glasses soften or crystallise below 600 K.", "numerical_tests": "In tests on about ten chalcogenide cells, another k-point moved the value at 300 K by up to 4%, and the recommended 500 eV by about 1% at most. Leaving out the Born charges' forces lowered it by 2 to 6%. VASP's force constants, with our own sum, gave 7% more in one cell. Twice the atoms moved GeSe₂'s by −1 ± 3%.", "cautions": ["Some of these results are doubtful; see the notes after them."], "at_300_k_w_per_m_k": 0.118, "its_standard_error_over_the_cells": 0.002, "by_cell_at_300_k_w_per_m_k": {"1": 0.115, "2": 0.118, "3": 0.118, "4": 0.114, "5": 0.125, "6": 0.119}, "thermal_diffusivity_at_300_k_mm2_per_s": 0.103, "by_temperature_w_per_m_k": {"100 K": 0.109, "150 K": 0.114, "200 K": 0.116, "250 K": 0.117, "300 K": 0.118, "400 K": 0.119, "500 K": 0.119, "600 K": 0.12}, "notes_on_the_results": {"cautions": ["In cells 1 and 5, some interpolated modes away from Γ are imaginary, and are left out."]}}, "minimum_thermal_conductivity": {"method": "Cahill and Pohl's formula, for comparison, with the speeds of sound from Voigt's averages of VASP's r²SCAN+rVV10 elastic constants. For those a learned potential proposed how the ions follow a strain.", "known_error": "It reads high. For about 35 chalcogenides, the value at 300 K was a median 1.3 times the measured one, and 1.1 to 2.1 for eight in ten. Such cells' Young's moduli average about 14% under the measured ones, so the speeds are probably a little low.", "longitudinal_and_transverse_speeds_km_per_s": [2.13, 1.16], "at_300_k_w_per_m_k": 0.23, "at_high_temperature_w_per_m_k": 0.24}, "thermodynamics": {"method": "Our harmonic sums over the same r²SCAN+rVV10 modes of our DFT code, at constant volume.", "known_error": "They weren't checked against measurements. They leave out anharmonicity, expansion, the glass transition and the configurational entropy.", "heat_capacity_j_per_g_k": {"100 K": 0.188, "150 K": 0.218, "200 K": 0.235, "250 K": 0.245, "300 K": 0.251, "400 K": 0.258, "500 K": 0.262, "600 K": 0.264}, "vibrational_entropy_at_300_k_j_per_k_and_mole_of_atoms": 43.0, "zero_point_energy_mev_per_atom": 27.9}, "vibrations": {"method": "Our sums over the same harmonic r²SCAN+rVV10 modes and Allen–Feldman diffusivities of our DFT code, with the cells pooled. A participation ratio is 1 where all atoms share a mode's energy equally.", "known_error": "They weren't checked against measurements. In four cells of various glasses, VASP's wavenumbers agreed within about 5 cm⁻¹ (root mean square). So small a cell describes the lowest band poorly, and overstates a localised mode's participation ratio.", "columns": ["per cent of the modes", "their mean diffusivity in mm²/s", "per cent of the conductivity at 300 K", "their mean participation ratio at Γ", "per cent of the infrared intensity at Γ, by the Born charges of every cell"], "by_wavenumber_per_cm": {"0 to 50": [20.3, 0.257, 53.9, 0.38, 2.6], "50 to 100": [27.7, 0.121, 34.4, 0.37, 7.6], "100 to 150": [14.6, 0.044, 6.5, 0.21, 7.0], "150 to 200": [12.7, 0.016, 1.9, 0.1, 5.7], "200 to 250": [7.2, 0.007, 0.5, 0.06, 5.5], "250 to 300": [2.4, 0.006, 0.1, 0.03, 6.2], "300 to 350": [2.2, 0.005, 0.1, 0.04, 6.1], "350 to 400": [4.6, 0.033, 1.2, 0.06, 32.7], "400 to 450": [5.1, 0.025, 1.0, 0.07, 19.8], "450 to 500": [3.1, 0.014, 0.3, 0.07, 6.9]}}, "dielectric_response": {"method": "Perturbation theory in r²SCAN+rVV10 by our DFT code, on one shifted k-point, with the ions' part from the harmonic modes at Γ. One soft mode can dominate that part in a cell, so these are medians over every cell.", "known_error": "These weren't checked against measurements, and defect levels in a quenched cell's gap can inflate them. In 99 chalcogenide cells the electronic constant was a median 6% above that of a method in VASP, and the static one 9%. In cells 1, 2, 3, 5 and 6, the program warned that the k-points may be too few for this response.", "electronic_dielectric_constant": 9.41, "static_dielectric_constant": 17.1, "mean_born_charges_e": {"Ge": 2.39, "Se": -1.36, "Si": 2.41, "Te": 0.0}}, "notes_on_the_results": {"caution": ["Some or all of this glass's cells have partly unmixed, into domains about as wide as a cell. So the values can depend on the cell's size, and needn't be a uniform glass's. "]}, "run_times": ["r²SCAN+rVV10 relaxation, perturbation theory with a field and Allen–Feldman sums in our DFT code, 6 runs (100 atoms): 1,161 to 3,393 s each on 16 vCPUs (AMD EPYC)."]}